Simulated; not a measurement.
{"formula": "Rh4Zn2SnGe", "space_group": "P4/mmm", "property": "relaxed structure and formation energy", "method": {"name": "r²SCAN", "program": "dft", "known_error": "On alloys and other crystals with few anions or none in our tests, it missed measured formation enthalpies by 0.05 eV per atom and volumes by 1.5% on average. Its competing phases and elements may have used any of our builds. Put on one zero, their energies agreed within 0.13 meV per atom in nine of ten, but about one magnetic run in fifty ended in another state."}, "notes": ["A learned potential took the relaxation's first steps, and DFT finished it. No distortion of lower symmetry was looked for, except any that an order of spins or orbitals brings, so the crystal may be unstable against one.", "The values with spin–orbit coupling rest on a further run, with no atom moved. All the others leave it out.", "The hull is built from a list of measured and predicted phases of these elements, in the same method. Most of those were relaxed by a learned potential and then loosely by DFT, which in a few left the potential's cell as it was.", "In our tests the cohesive energies of 22 transition metals missed by 0.4 eV per atom on average, and a compound carries its elements' errors in proportion.", "The states at the Fermi level are averaged over about 0.1 eV.", "A label such as Zn1 counts that element's sites, in the structure's order.", "Our list of phases has no other structure of this formula, so none was compared.", "r²SCAN puts grey tin, the reference for Sn, about 0.1 eV per atom too far below white tin, the metal (against the real difference in Mehl et al., arXiv:2010.07168). So a metal's formation energy can be about 0.1 eV too high for each Sn atom, as our fit to measured intermetallics also finds, with a wide scatter. That changes its energy above the hull only where elemental Sn is a competing phase."], "values": {"formation_energy_eV_per_atom": -0.52, "energy_above_hull_meV_per_atom": 37, "cohesive_energy_eV_per_atom": 4.5, "band_gap_eV": 0.0, "states_at_fermi_level_per_eV_per_atom": 0.3, "unenhanced_sommerfeld_coefficient_mJ_per_K2_per_mol_of_atoms": 0.7, "density_g_per_cm3": 10.73, "volume_Å3_per_atom": 14.19, "magnetic_order": "none", "formation_energy_with_spin_orbit_eV_per_atom": -0.517, "band_gap_with_spin_orbit_eV": 0.0, "states_at_fermi_level_with_spin_orbit_per_eV_per_atom": 0.3, "dimensions_of_bonding": 3, "is_polar": false, "nearest_neighbours_Å": {"Rh–Ge": 2.59, "Rh–Zn": 2.59, "Rh–Sn": 2.71}, "neighbours": {"Rh": "4 Zn (2 at 2.59 and 2 at 2.71 Å), 2 Ge at 2.59 Å, 2 Sn at 2.71 Å and 5 Rh (4 at 2.96 and 1 at 3.03 Å)", "Zn1": "8 Rh at 2.59 Å and 4 Ge at 2.96 Å", "Zn2": "8 Rh at 2.71 Å and 4 Sn at 2.96 Å", "Sn": "8 Rh at 2.71 Å and 4 Zn at 2.96 Å", "Ge": "8 Rh at 2.59 Å and 4 Zn at 2.96 Å"}, "lowest_mixture_of_other_formulas": [{"formula": "Rh3Zn2Ge", "space_group": "P-3m1", "share_of_atoms": 0.375, "formation_energy_eV_per_atom": -0.575, "structure_is_by_analogy": true}, {"formula": "Rh3Zn2Sn", "space_group": "P-3m1", "share_of_atoms": 0.375, "formation_energy_eV_per_atom": -0.543, "structure_is_by_analogy": true}, {"formula": "Rh2SnGe", "space_group": "P2_1/c", "share_of_atoms": 0.25, "formation_energy_eV_per_atom": -0.553, "structure_is_from": "Alexandria"}], "energy_above_that_mixture_meV_per_atom": 37}, "structure": {"cell": {"a": 4.189, "c": 6.471}, "sites": [["Rh", "4i", 0, 0.5, 0.2343], ["Zn", "1a", 0, 0, 0], ["Zn", "1d", 0.5, 0.5, 0.5], ["Sn", "1b", 0, 0, 0.5], ["Ge", "1c", 0.5, 0.5, 0]], "relaxed_in": "r²SCAN", "before_relaxation": {"source": "a calculated one from the Open Quantum Materials Database", "space_group": "P4/mmm", "cell": {"a": 4.245, "c": 6.509}, "sites": [["Rh", "4i", 0, 0.5, 0.235], ["Zn", "1a", 0, 0, 0], ["Zn", "1d", 0.5, 0.5, 0.5], ["Sn", "1b", 0, 0, 0.5], ["Ge", "1c", 0.5, 0.5, 0]]}}, "notes_on_the_results": {"notes": ["The formation energy is relative to fcc Rh, hcp Zn, grey Sn and diamond Ge.", "No lower state came from starting with parallel spins. The first, coarse run had moments, which died in the relaxation.", "Its electrons could fill whole bands, but these overlap the next by at least 1.45 eV."]}, "run_times": {"relaxation_and_ground_state": ["The learned potential PET-MAD, first guess at the structure, which DFT may not use (8 atoms): 11 s on 4 vCPUs (Intel Xeon).", "r²SCAN single point, 5 runs (8 atoms): from 8 s (294 k-points, light settings) to 14 s (720 k-points) on 4 vCPUs (AMD EPYC), summing to 53 s.", "r²SCAN relaxation, 3 runs (8 atoms): from 8 s (720 k-points, 5 steps) to 13 s (360 k-points, spin-polarised, 9 steps) on 16 vCPUs (AMD EPYC), summing to 34 s.", "r²SCAN single point with band energies (8 atoms, 384 k-points, bands at 186 k-points): 17 s on 4 vCPUs (AMD EPYC).", "r²SCAN single point with density of states (8 atoms, 245 k-points, 1,960-point k-mesh for the density of states): 16 s on 4 vCPUs (AMD EPYC).", "r²SCAN+SOC single point with density of states (8 atoms, 245 k-points, 1,960-point k-mesh for the density of states): 20 s on 16 vCPUs (AMD EPYC).", "Together these used 21 vCPU-minutes."]}}